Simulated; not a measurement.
{"formula": "V2WCr", "space_group": "F-43m", "property": "orbital make-up of the electronic states", "method": {"name": "r²SCAN, with Löwdin's projections of the states", "program": "our DFT code", "known_error": "In our tests on 61 crystals, our DFT code and VASP agreed within 0.05 eV on a centre and 1 point on a share nine times in ten, but another choice of orbitals often changes a share by 10 to 60% of itself, and typically moves a centre by 0.1 eV, or by 0.3 for an early metal's d and 0.7 for a metal's p."}, "notes": ["Our DFT code projects the states on free atoms' orbitals, made orthogonal by Löwdin's method, and our own script averages over energy, so counts and shares are approximate.", "A shell's centre is the mean energy of the middle 80% of its filled states, over all its element's atoms, and its marks are the means around their 10% and 90% points. Its count includes its share of the bonds, so a formally empty shell has one too.", "Energies are from the Fermi level, and states are counted down to −17 eV. A shell may have gaps between its marks, so its centre is a mean and needn't be a level. Weight in a distant band can pull a mark far out, and the centre too.", "Densities of states are of both spins, and are converged to about 5%, except beside narrow peaks and in dips. Those at the Fermi level are averaged over about 0.1 eV, so beside a steep edge they take in its tail.", "The rest of the states lies in shells that aren't named, such as most elements' outer s, or in no orbital, as between the atoms. Most metals' empty p shells aren't projected on, so their neighbours' counts and shares take in part of that weight.", "These states are calculated without spin–orbit coupling, which would split W 5d.", "The remaining notes are on the crystal's structure and ground state.", "r²SCAN puts the magnetic metals Cr, Fe and Co too low in energy beside many of their compounds, so one that has been made can seem unstable, most of all where that element is among its competing phases."], "structure": {"cell": {"a": 5.979}, "sites": [["V", "4a", 0, 0, 0], ["V", "4c", 0.25, 0.25, 0.25], ["W", "4b", 0.5, 0.5, 0.5], ["Cr", "4d", 0.75, 0.75, 0.75]], "relaxed_in": "r²SCAN", "starting_structure": "a calculated one from the Open Quantum Materials Database"}, "values": {"filled_shells": {"V 3d": {"electrons_per_atom": 3.9, "centre_eV": -1.51, "lower_mark_eV": -3.6, "upper_mark_eV": -0.3}, "W 5d": {"electrons_per_atom": 5.1, "centre_eV": -2.38, "lower_mark_eV": -3.8, "upper_mark_eV": -0.8}, "Cr 3d": {"electrons_per_atom": 5.2, "centre_eV": -1.7, "lower_mark_eV": -3.5, "upper_mark_eV": -0.4}}, "states_at_the_fermi_level_per_eV_per_atom": 0.97, "mean_states_per_eV_per_atom_in_ranges_from_the_fermi_level": {"−1.5 to 0 eV": 1.46, "−0.3 to 0 eV": 1.24, "0 to 0.3 eV": 0.66, "0 to 1.5 eV": 0.59}, "shares_at_the_fermi_level_percent": {"V 3d": 57, "Cr 3d": 19, "W 5d": 10, "the rest": 13}, "states_at_the_fermi_level_per_eV_per_atom_of_its_element": {"V 3d": 1.12, "W 5d": 0.4, "Cr 3d": 0.76}}, "ground_state": {"method": "r²SCAN", "program": "our DFT code", "energy_above_hull_meV_per_atom": 58, "magnetic_order": "none"}, "notes_on_the_results": {"notes": ["Within 1.5 eV of the Fermi level the density of states, per eV and atom and averaged over about 0.1 eV, is highest (1.86) at −0.45 eV. It stays above half of that from −2.28 to +0.03 eV, which reaches beyond those 1.5 eV. Within 1.5 eV of the Fermi level it is lowest (0.39) at +1.05 eV."]}, "run_times": {"this_property": ["Our DFT code, r²SCAN single point with density of states (4 atoms, 10×10×10 k-mesh, 19×19×19 k-mesh for the density of states): 28 s on 4 vCPUs (Intel Xeon)."]}}